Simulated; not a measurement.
{"compound": "Fe(C13H21)(P5)", "formula": "C13H21FeP5", "g_per_mol": 388.0, "ligands_with_charges_guessed_from_their_bond_lengths": {"C13H21": "CC(C)(C)c1cc[c-](C(C)(C)C)c1, bound by 5 C", "P5": "p1pp[p-]p1, bound by 5 P"}, "crystal": "The start is a measured structure (at 123 K, Fleischmann et al., 2015, doi:10.1039/C4SC02353F; COD 1517874). Some of its sites were disordered, and only one of each was kept. As it's used here, it's in Pca2_1 and is made of molecules, with 4 C13H21FeP5 in a primitive cell.", "method": "Plane-wave PAW DFT in VASP 6.6.1, at 520 eV, without spin–orbit coupling. rev-vdW-DF2 relaxed the crystal, with its cell and in its starting symmetry unless a mode at Γ proved clearly unstable, and the free molecule. r²SCAN-D4, r²SCAN+rVV10 and, in all but the dearest crystals, PBE0-D4 are single points on those structures. The compound is taken to stay this crystal and to evaporate whole: melting, other crystal forms, the loss of a ligand and decomposition weren't calculated, so a value doesn't show that it can be sublimed. Each molecule is in a cube that keeps it over 9 Å from its images, with a dipole correction. The crystal's k-mesh is 3×2×1 for its energies, in a primitive cell of 6.5×14.0×18.6 Å, and repeats over at least 10.5 Å for its relaxation. PBE0's exact exchange is cut off at 7 Å in both phases. No larger or smaller molecule was tried in the vapour. Its vibrations weren't calculated, so it has no vapour pressure, and the crystal's stability is untested.", "known_errors": ["In a check against measurements, rev-vdW-DF2 met our marks for enthalpies and temperatures, but missed our mark for changes between like compounds. They're mostly halides, carbonyls, cyclopentadienyls and β-diketonates, with no amide or alkoxide. Some vibrations, single points and gases' shapes were redone after its first scores.", "On 69 measured crystals the enthalpy's mean error was 13% in rev-vdW-DF2, 13% in r²SCAN-D4, 19% in r²SCAN+rVV10 and 11% in PBE0-D4, with biases of +8%, +3%, +17% and +3%. Part of that is the measurements', as two of one compound differ by 13% on average, in the 39 that have several. In rev-vdW-DF2 the change between 92 like pairs was off by 14 kJ/mol (81% of its mean size), with the right sign in 40 of the 53 changes of 10 kJ/mol or more.", "On 29, the kelvins at which a measured pressure is reached were off by 8%, 12%, 8% and 12%, in that order of methods, and the pressures by a mean 1.0, 1.6, 1.0 and 1.7 powers of ten. For the 16 metal-organics, hypothetical packings included, log10 of the calculated pressure over the measured one averaged +1.2, +1.9, +0.1 and +2.4, and 9 M(acac)3's entropies of sublimation were 12 to 20% too high, which r²SCAN+rVV10's high enthalpies offset.", "Hypothetical packings were off by 24% in 25 enthalpies and 15% in 6 temperatures, in rev-vdW-DF2. The worst temperature, ZrBr4's, was off by -44%.", "A second DFT program, our DFT code, repeated 44 early crystals' static energies on the same structures. It differed by a mean 1.5% in r²SCAN+rVV10, but was always lower in rev-vdW-DF2: by 4 to 7% for compounds with carbon, and by up to 18% for halides.", "In small crystals, 680 eV (six tested) or finer grids (five) moved the static energies by 0.6% at most. Another 3 Å on the least vacuum and the mesh's least repeat (eleven) moved them by up to 0.3%, or 2% in SbI3. A larger cell for the vibrations moved six crystals' entropies by up to 1.6%, and their lowest optical modes by up to 7%, but in 39 whose first cell had forces of over 0.04 eV/Å it moved the entropy by up to 6%, and in 17 of those a low mode by 10 to 58%. ", "For a random 30 early molecules of over 35 atoms, a longer search of the gas's shapes, from another seed, gained at most 0.6 kJ/mol (0.3% of the static energy). "], "spin": {"net_unpaired_electrons": "0", "about": "No other spin of the crystal's own molecule was calculated."}, "sublimation": [{"change": "Fe(C13H21)(P5), crystal → Fe(C13H21)(P5), gas", "static_energy_kJ_per_mol": {"rev-vdW-DF2": 126.6, "r²SCAN-D4": 108.1, "r²SCAN+rVV10": 123.3, "PBE0-D4": 113.1, "range": "18.5 kJ/mol, 16% of their mean size"}, "enthalpy_at_298_K_kJ_per_mol_guessed_as_2RT_less": {"rev-vdW-DF2": 121.6, "r²SCAN-D4": 103.2, "r²SCAN+rVV10": 118.4, "PBE0-D4": 108.2, "range": "18.4 kJ/mol, 16% of their mean size"}}], "parts_of_the_first_static_energy_kJ_per_mol": {"parting_the_rigid_molecules_in_rev-vdW-DF2": 128.1, "their_relaxing_in_the_gas_in_rev-vdW-DF2": -1.5, "the_D4_term_of_r²SCAN-D4": 79.0, "the_D4_term_of_PBE0-D4": 129.8}, "in_rev-vdW-DF2": {"mean_bonds_Å": {"measured": {"Fe–P": 2.37, "Fe–C": 2.097}, "relaxed_crystal": {"Fe–P": 2.371, "Fe–C": 2.093}, "gas": {"Fe–P": 2.373, "Fe–C": 2.087}}, "crystal": {"density_g_per_cm3": 1.512, "short_contacts_between_molecules_Å": {"P···P": 3.6, "P···H": 2.94, "C···H": 2.86}, "space_group": "Pca2_1", "hall_symbol": "P 2c -2ac", "cell_Å_and_degrees": [18.624, 6.528, 14.017, 90.0, 90.0, 90.0], "fractional_sites": "Fe 0.0666 0.7561 0.6882; P 0.1795 0.6094 0.6440; P 0.1578 0.9139 0.5976; P 0.0861 0.4287 0.6220; P 0.0523 0.9173 0.5377; P 0.0094 0.6170 0.5513; C 0.1337 0.8220 0.9981; C 0.1724 0.5143 0.9041; C 0.2213 0.8645 0.8651; C 0.8597 0.7414 0.8600; C 0.8915 0.4536 0.7501; C 0.8557 0.7972 0.6839; C 0.1549 0.7439 0.8978; C 0.8961 0.6866 0.7642; C 0.0707 0.9779 0.7938; C 0.9995 0.9625 0.7565; C 0.0302 0.6504 0.8201; C 0.0902 0.7847 0.8351; C 0.9730 0.7595 0.7740; H 0.1231 0.9880 0.9965; H 0.1779 0.7930 0.0487; H 0.0850 0.7443 0.0243; H 0.1864 0.4515 0.8335; H 0.1269 0.4265 0.9335; H 0.2185 0.4912 0.9523; H 0.2389 0.8190 0.7932; H 0.2660 0.8361 0.9151; H 0.2110 0.0308 0.8648; H 0.8862 0.6639 0.9203; H 0.8031 0.6929 0.8583; H 0.8614 0.9079 0.8728; H 0.9148 0.3702 0.8112; H 0.8347 0.4077 0.7441; H 0.9192 0.4060 0.6843; H 0.8786 0.7607 0.6135; H 0.8567 0.9648 0.6935; H 0.7989 0.7491 0.6837; H 0.1045 0.1138 0.7900; H 0.9708 0.0845 0.7199; H 0.0280 0.4903 0.8417"}, "gas": {"Fe(C13H21)(P5)": {"search": "The learned potential OrbMol-v2 relaxed 32 shaken starts, with any groups turned, and no other isomer tried. DFT relaxed the shape that it has in the crystal's start, and the potential's lowest. They ended within 0.3 kJ/mol. One ring was then turned halfway to its next atom and it was relaxed again, which gained under 0.3 kJ/mol, if anything.", "ligand_atoms_at_bonding_distance": "Fe has 5 C and 5 P", "dipole_D": 4.14, "structure_Å": "Fe 0.144 -0.359 0.068; P 0.292 -0.746 2.412; P 1.586 -1.884 1.166; P -1.653 -0.755 1.549; P 0.427 -2.654 -0.446; P -1.575 -1.986 -0.185; C 1.728 3.880 0.460; C 0.236 2.904 2.221; C 2.593 2.067 1.958; C -1.201 1.934 -3.615; C -2.876 0.836 -2.110; C -1.369 -0.565 -3.555; C 1.351 2.582 1.215; C -1.466 0.710 -2.704; C 1.721 0.764 -0.658; C 0.943 0.248 -1.739; C -0.417 1.575 -0.453; C 0.888 1.615 0.142; C -0.390 0.766 -1.636; H 2.531 3.695 -0.270; H 2.079 4.640 1.176; H 0.860 4.290 -0.080; H -0.076 2.006 2.774; H -0.648 3.333 1.726; H 0.600 3.646 2.949; H 2.378 1.136 2.502; H 2.924 2.822 2.689; H 3.431 1.883 1.269; H -1.271 2.874 -3.045; H -1.947 1.965 -4.426; H -0.199 1.881 -4.069; H -2.997 1.772 -1.543; H -3.620 0.843 -2.922; H -3.106 -0.007 -1.442; H -1.538 -1.466 -2.948; H -0.387 -0.654 -4.044; H -2.133 -0.538 -4.348; H 2.767 0.536 -0.471; H 1.306 -0.435 -2.505; H -1.293 2.095 -0.071"}}}, "run_times": ["r²SCAN single point on a molecule, to choose its spin, in VASP (40 atoms): 76 s on 16 vCPUs (AMD EPYC).", "rev-vdW-DF2 relaxation of a crystal and its cell in VASP (160 atoms): 1,600 s on 16 vCPUs (AMD EPYC).", "single points on a crystal, up to r²SCAN+rVV10, in VASP (160 atoms): 908 s on 16 vCPUs (AMD EPYC).", "single points on a crystal, up to PBE0, in VASP (160 atoms): 9,146 s on 32 vCPUs (Intel Xeon).", "rev-vdW-DF2 single point on a molecule in its crystal's shape, in VASP (40 atoms): 161 s on 16 vCPUs (AMD EPYC).", "a search of a molecule's shapes, with the learned potential OrbMol-v2 (40 atoms): 121 s on 8 vCPUs (AMD EPYC).", "rev-vdW-DF2 relaxation of a molecule in VASP, 3 runs (40 atoms): 664 to 1,091 s each on 16 vCPUs (AMD EPYC).", "single points on a molecule, up to r²SCAN+rVV10, in VASP (40 atoms): 676 s on 16 vCPUs (AMD EPYC).", "single points on a molecule, up to PBE0, in VASP (40 atoms): 426 s on 16 vCPUs (AMD EPYC)."]}